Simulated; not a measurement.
{"formula": "W0.5Mo0.5S2", "space_group": "P6_3/mmc", "property": "random alloy", "of": {"alloy": "W1-xMoxS2", "x": 0.5}, "method": {"name": "r²SCAN+rVV10 on a special quasirandom cell of 126 atoms, at 0 K and without the entropy of mixing; the gap is HSE06's without spin–orbit coupling, self-consistent on one k-point, plus what a dense mesh adds in the end members, and with degenerate band edges averaged", "program": "The DFT code, and icet 4.0 for the arrangement", "known_error": "In our tests on 150 semiconductors to which it gave 1 to 4 eV, HSE06 missed the measured gap by 0.3 eV on average, and was up to about 1 eV too narrow in ionic ones; in 15 alloys, mostly of tetrahedral semiconductors, its bowing was 0.2 eV off on average."}, "notes": ["The distances are means over each shared site's 6 nearest atoms.", "The formation energy is relative to bcc Mo, bcc W and orthorhombic S₈.", "Coordinates of k are in the reciprocal axes of the conventional cell."], "caution": "Some of these results are doubtful; see the notes after them.", "structure": {"cell": {"a": 3.172, "c": 12.457}, "sites": [[{"W": 0.5, "Mo": 0.5}, "2c", "1/3", "2/3", 0.25], ["S", "4f", "1/3", "2/3", 0.6249]], "relaxed_in": "r²SCAN+rVV10", "starting_structure": "one between the relaxed WS2 and MoS2, both begun in the structure of WS2, which is a measured one from the Crystallography Open Database"}, "values": {"band_gap_eV": 1.53, "band_gap_with_spin_orbit_eV": 1.51, "gap_type": "indirect", "valence_top_at": "Γ", "conduction_bottom_at": "near k = (0.17, 0.17, 0)", "least_direct_gap_at_the_points_calculated_eV": 2.23, "gaps_to_the_conduction_edge_at_other_points_eV": {"K": 1.56}, "bowing_at_this_x_eV": 0.04, "end_members_gaps_in_this_structure_eV": {"WS2": 1.57, "MoS2": 1.47}, "mixing_energy_meV_per_atom": -1.7, "interaction_parameter_eV_per_shared_site": -0.02, "formation_energy_eV_per_atom": -0.956, "density_g_per_cm3": 6.24, "volume_Å3_per_atom": 18.09, "volume_above_vegards_law_percent": 0.0, "mean_nearest_neighbour_distances_Å": {"W–S": 2.4, "Mo–S": 2.41}}, "measured": ["Measured on undoped MoWS4 (alloy, P63/mmc): band gap 1.4 eV (photoluminescence at ambient conditions)."], "ground_state": {"method": "r²SCAN+rVV10", "program": "dft", "energy_above_hull_meV_per_atom": 0}, "notes_on_the_results": {"notes": ["The gap with spin–orbit coupling is HSE06's, less the 0.02 eV that the coupling takes from r²SCAN+rVV10's gap in this cell.", "The structure is the supercell's average, in WS2's symmetry, and the atoms lie up to 0.01 Å from its sites. A learned potential took the relaxation's first steps, and DFT finished it.", "Another structure of this formula, one from the Materials Project in space group P-6m2, lies 2 meV per atom above the crystal, which counts as a tie, and has nearly the same volume."]}, "run_times": {"this_property": ["r²SCAN+rVV10 single point, 5 runs (6 atoms): from 3 s (72 k-points) to 18 s (98 k-points, spin-polarised) on 4 vCPUs, summing to 55 s.", "r²SCAN+rVV10 relaxation, 4 runs (6 atoms): from 9 s (432 k-points, 4 steps) to 48 s (98 k-points, 11 steps) on 4 vCPUs (AMD EPYC), summing to 2.1 min.", "r²SCAN+rVV10 relaxation (126 atoms, 2×2×2 k-mesh, 6 steps): 19 min on 16 vCPUs (AMD EPYC).", "r²SCAN+rVV10 single point with band energies, 8 runs (6 atoms): from 6 s (98 k-points, bands at 8 k-points) to 11 s (98 k-points, bands at 21 k-points) on 4 vCPUs, summing to 63 s.", "r²SCAN+rVV10 single point with band energies (126 atoms, 1 k-point, bands at 5 k-points): 7.7 min on 16 vCPUs (Intel Xeon).", "r²SCAN+rVV10+SOC single point with band energies, 3 runs (6 atoms): from 15 s (72 k-points, bands at 10 k-points) to 31 s (21 k-points, bands at 3 k-points) on 4 vCPUs, summing to 76 s.", "r²SCAN+rVV10+SOC single point with band energies (126 atoms, 1 k-point, bands at 2 k-points): 16 min on 32 vCPUs (AMD EPYC).", "The learned potential PET-MAD, first guess at the structure, which DFT may not use (6 atoms): 11 s on 4 vCPUs (Intel Xeon).", "The learned potential PET-MAD, relaxations of the shaken end members, with the choice of their supercell (126 atoms): 30 s on 4 vCPUs (Intel Xeon).", "HSE06 single point with band energies, 4 runs (6 atoms, bands at 3 k-points): from 18 s to 28 s (both of those: 243 k-points) on 16 vCPUs (AMD EPYC), summing to 93 s.", "icet and the learned potential PET-MAD, search for a special quasirandom structure, and its relaxation to start DFT from (126 atoms): 39 s on 4 vCPUs (Intel Xeon).", "HSE06 single point with unfolded bands (126 atoms, 1 k-point, bands at 3 k-points): 21 min on 32 vCPUs (AMD EPYC).", "Together these used 28 vCPU-hours.", "Of these, the runs added for a random alloy's supercell used 28 vCPU-hours.", "Its runs, timed or not, include those on its pure end members."]}}